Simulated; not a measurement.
{"formula": "Sb2Se3", "space_group": "Pnma", "property": "relaxed structure and ground state", "method": {"name": "SCAN", "program": "VASP 6.6.1", "in_general": "The crystal is relaxed with density functional theory in VASP, a plane-wave PAW code, using SCAN, a meta-GGA functional, with spin. DFT starts from a learned potential's guess (PET-MAD or PET-OMat) where that lies near the starting structure, and from the starting structure too where the guess goes far. A few collinear magnetic orders are tried wherever a moment survives, and the relaxation keeps the starting symmetry unless such an order lowers it. All this is at 0 K, for perfectly ordered crystals, without zero-point energy, spin–orbit coupling, a Hubbard U or long-range dispersion forces. VASP gives the energies, forces and stresses, and our own optimiser moves the atoms and the cell, with the stress corrected for the finite cutoff."}, "structure": {"cell": {"a": 12.359, "b": 3.996, "c": 11.509}, "sites": [["Sb", "4c", 0.0333, 0.25, 0.1679], ["Sb", "4c", 0.3602, 0.25, 0.9606], ["Se", "4c", 0.0519, 0.25, 0.6337], ["Se", "4c", 0.2086, 0.25, 0.3064], ["Se", "4c", 0.3708, 0.25, 0.5491]], "relaxed_in": "SCAN", "starting_structure": "a measured one from the Crystallography Open Database", "before_relaxation": {"space_group": "Pnma", "cell": {"a": 11.68, "b": 3.98, "c": 11.58}, "sites": [["Sb", "4c", 0.0305, 0.25, 0.172], ["Sb", "4c", 0.3522, 0.25, 0.9603], ["Se", "4c", 0.0534, 0.25, 0.6268], ["Se", "4c", 0.2132, 0.25, 0.3065], ["Se", "4c", 0.3698, 0.25, 0.5566]]}}, "values": {"volume_Å3_per_atom": 28.42, "density_g_per_cm3": 5.61, "formation_energy_eV_per_atom": -0.219, "band_gap_eV": 0.91, "least_direct_gap_eV": 0.94, "magnetic_order": "none"}, "measured": ["Measured at an unlisted temperature: a = 11.680 Å, b = 3.980 Å and c = 11.580 Å (Zeitschrift für anorganische und allgemeine Chemie 263, 280, 1953; COD 1537807). The relaxed volume is 5.6% larger. In the measured cell, the relaxed fractional coordinates put every atom within 0.10 Å of its measured place."], "notes_on_the_results": {"notes": ["Relaxed Sb₂Se₃: space group Pnma, 20 atoms in the primitive cell, 28.42 Å³ per atom, 5.61 g/cm³", "Neighbours: Sb1 has 6 Se (1 at 2.69, 2 at 2.70 and 3 at 3.21 Å). Sb2 has 5 Se (1 at 2.61, 2 at 2.80 and 2 at 3.02 Å) [SbSe₅ square pyramid]. Se1 has 5 Sb (1 at 2.61, 2 at 3.02 and 2 at 3.21 Å). Se2 has 3 Sb (1 at 2.69 and 2 at 2.80 Å). Se3 has 3 Sb (2 at 2.70 and 1 at 3.21 Å, the nearest two 96° apart). The shortest Sb–Sb distance is 4.00 Å.", "The strongest bonds, judged by their lengths, form chains, and the shortest contact between those is Sb–Se at 3.21 Å.", "Formation energy: −0.219 eV per atom, from rhombohedral Sb (space group R-3m) and trigonal Se (space group P3_121).", "Magnetism: no moments survive from a start with parallel spins.", "Band gap (SCAN): 0.91 eV, indirect, from a point near k = (0, 0, 0.17) to a point near k = (0, 0, 0.33). At their nearest, the two edges' k-points lie 0.09 Å⁻¹ apart. The least direct gap is 0.94 eV, at a point near k = (0, 0, 0.23). Here k is in the reciprocal axes of the conventional cell."]}, "run_times": {"this_calculation": ["VASP, SCAN single point (20 atoms, 12 k-points, spin-polarised, light settings): 21 min on 4 vCPUs (AMD EPYC).", "The learned potential PET-OMat, finite-difference Hessian to precondition DFT's relaxation, 2 runs (20 atoms): 10 to 16 s each on 4 vCPUs.", "VASP, SCAN relaxation, 2 runs (20 atoms): 26 min (40 k-points, 5 steps) and 34 min (12 k-points, 10 steps) on 16 vCPUs.", "VASP, SCAN single point with band energies (20 atoms, 40 k-points, bands at 86 k-points): 22 min on 16 vCPUs (Intel Xeon).", "Together these used 23 vCPU-hours."]}}